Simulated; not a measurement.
{"formula": "PbBi2S4", "space_group": "Pnma", "property": "a first look at the mean thermal expansion and, from orthorhombic up, each axis's", "method": {"name": "quasi-harmonic phonons in a learned potential, starting from the crystal as relaxed in r²SCAN+rVV10", "program": "the learned potential PET-OMat", "settings": {"potential": "PET-OMat"}, "run_in": "PET-OMat", "in_general": "The potential, not DFT, relaxes the crystal, whose phonons are calculated with it pulled and pushed. Grüneisen's relation gives the expansion, at the volume of 0 K. A potential's phonons can change erratically with strain. Which axis expands most is often wrong. The potential gives the forces and stresses. Our own scripts relax the crystal and take its compliance and force constants by finite differences, phonopy interpolates those, and the scripts sum over the modes."}, "values": {"mean_linear_thermal_expansion_at_300_K_by_a_learned_potential_in_10⁻⁶/K": null, "mean_linear_thermal_expansion_from_300_to_1000_K_by_a_learned_potential_in_10⁻⁶/K": null, "mean_Grüneisen_parameter_at_300_K_by_a_learned_potential": null, "thermal_pressure_coefficient_at_300_K_by_a_learned_potential_in_MPa/K": null, "Reuss_bulk_modulus_at_300_K_by_a_learned_potential_in_GPa": null, "heat_capacity_at_constant_pressure_at_300_K_by_a_learned_potential_in_J/(K·mol_of_atoms)": null, "thermal_expansion_along_a_at_300_K_by_a_learned_potential_in_10⁻⁶/K": null, "thermal_expansion_along_b_at_300_K_by_a_learned_potential_in_10⁻⁶/K": null, "thermal_expansion_along_c_at_300_K_by_a_learned_potential_in_10⁻⁶/K": null}, "structure": {"cell": {"a": 11.846, "b": 4.062, "c": 14.552}, "sites": [["Pb", "4c", 0.2426, 0.25, 0.1532], ["Bi", "4c", 0.0699, 0.25, 0.8924], ["Bi", "4c", 0.0943, 0.25, 0.3978], ["S", "4c", 0.0146, 0.25, 0.2139], ["S", "4c", 0.0587, 0.25, 0.5904], ["S", "4c", 0.2653, 0.25, 0.8006], ["S", "4c", 0.3433, 0.25, 0.5148]], "relaxed_in": "r²SCAN+rVV10", "starting_structure": "a measured one from the Crystallography Open Database"}, "notes_on_the_results": {"notes": ["Thermal expansion, quasi-harmonic to first order, in the learned potential PET-OMat, which learned PBE. The potential itself relaxed the crystal, to 26.86 Å³ per atom, and every value here is for that structure, which DFT didn't relax. The expansion isn't settled, since some modes change so steeply with strain that the approximation fails by 300 K, as it does near a soft mode or in a very anharmonic crystal. Taken at face value it gives a mean linear coefficient of 20.7 × 10⁻⁶/K. The numbers that follow may be far off, and aren't counted as results. The phonons are on a dense mesh, with the crystal pulled and pushed a little. The axes are those of its cell in Pnma, with a = 12.41, b = 4.07 and c = 14.88 Å. The values along them are very unsure: the length of our pulls alone can part two equivalent directions by 10 × 10⁻⁶/K, as it did when hcp Zr was treated as orthorhombic. It leaves out electrons, spins, defects, melting and other changes of phase, and any anharmonicity beyond the modes' shift with strain.", "At 300 K the mean linear coefficient is 20.7 × 10⁻⁶/K: 12.6 along a, 32.5 along b and 17.1 along c. The mean coefficient is 18.2 at 100 K, 20.2 at 200 K, 20.9 at 400 K and 21.0 at 500 K. By 700 K its length along an axis has changed by over 1.7%, beyond which this first-order theory isn't trusted. At face value, and if the crystal stays solid, it gives an average of 21.0 from 300 to 1000 K, which isn't counted as a result. The modes and the stiffness are kept as at 0 K, so a real crystal's coefficient usually rises further when hot.", "At 300 K the coefficient is the mean Grüneisen parameter, 1.32, times the heat capacity, 1.47 J/(K cm³), over three times the bulk modulus, 31.4 GPa by Reuss's bound, all at the volume that zero-point motion gives at 0 K. The first two multiply to the thermal pressure coefficient, by which the pressure rises at fixed volume: 1.95 MPa/K.", "The lowest third of the modes, at 45 cm⁻¹ on average and with 56% of their kinetic energy on Bi, have a Grüneisen parameter of 2.65, and add 14.4 × 10⁻⁶/K to the mean coefficient. For the middle third (130 cm⁻¹ on average, 70% on S, which may mix unlike modes) those are 0.59 and 3.1, and for the highest (214 cm⁻¹, 96% on S) 0.64 and 3.2.", "If the cell were held, the thermal pressure would grow by 1.29 along a, 3.34 along b and 2.33 along c, in MPa/K. The compliances that turn that into strain, at the volume of 0 K, are S₁₁ = 22.4, S₂₂ = 15.3, S₃₃ = 16.4, S₁₂ = −4.00, S₁₃ = −1.31 and S₂₃ = −5.80 per TPa.", "Zero-point motion changes the static crystal's volume by +0.34%, and warming to 300 K by a further +1.61%. That takes the bulk modulus from the static crystal's 32.3 GPa to 26.7. The heat capacity at 300 K is 23.9 J/(K·mol of atoms) at constant volume, and 24.5 at constant pressure."]}, "run_times": {"this_calculation": ["The learned potential PET-OMat, relaxation (28 atoms): 14 s on 4 vCPUs (Intel Xeon).", "The learned potential PET-OMat, relaxation, and quasi-harmonic phonons in supercells (28-atom unit cell): 5.5 min on 4 vCPUs (Intel Xeon).", "Together these used 23 vCPU-minutes."]}}